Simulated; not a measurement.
{"formula": "Zr6CoNi", "space_group": "I4/mmm", "property": "electric field gradients and quadrupole couplings", "method": {"name": "r²SCAN", "program": "our DFT code", "known_error": "In our tests on 74 crystals, none a known magnet or with a U, 83 quadrupole couplings lay typically 10% from the measured ones, but small ones can be far off, and in four salts with nearly degenerate d orbitals Fe's Mössbauer splittings were mostly 1.6 to 3 times too large."}, "notes": ["The gradients are for atoms at rest. Vzz is the tensor's principal value of largest size. A coupling is the size of eQVzz/h, for the isotope's tabulated quadrupole moment Q (Stone, IAEA, INDC(NDS)-0833, 2021). A site's number counts its element's sites in the structure's order.", "The gradient at Ni is less sure than the known error says. In our repeats of gradients over 0.3 × 10²¹ V/m² that passed our other checks, our DFT code's and VASP's sizes differed by over a quarter at 17 of 48 sites of Ni and 12 of 44 of Ir, against 4% of all others.", "The gradients are those of the magnetic state, whose order, uneven filling of the orbitals or slight distortion can give a site a gradient or an asymmetry that the structure's symmetry forbids. Where it makes a site's atoms differ, the largest is given. An NQR line leaves out the hyperfine field of that order, which would split it.", "The remaining notes are on the crystal's structure and ground state.", "r²SCAN puts the magnetic metals Cr, Fe and Co too low in energy beside many of their compounds, so one that has been made can seem unstable, most of all where that element is among its competing phases.", "r²SCAN can give a metal moments that are too large, or that the real one lacks, and can choose the wrong order."], "caution": "Some of these results are doubtful; see the notes after them.", "values": {"sites": {"Zr1": {"Vzz_1e21_V_per_m2": 1.38, "asymmetry": 0.0, "isotope": "91Zr", "quadrupole_coupling_size_MHz": 5.86, "highest_NQR_line_MHz": 1.76}, "Zr2": {"Vzz_1e21_V_per_m2": 1.69, "asymmetry": 0.17, "isotope": "91Zr", "quadrupole_coupling_size_MHz": 7.2, "highest_NQR_line_MHz": 2.15}, "Co": {"Vzz_1e21_V_per_m2": -3.57, "asymmetry": 0.0, "Vzz_axis": "along c", "isotope": "59Co", "quadrupole_coupling_size_MHz": 36.3, "highest_NQR_line_MHz": 7.77}, "Ni": {"Vzz_1e21_V_per_m2": 1.65, "asymmetry": 0.0, "isotope": "61Ni", "quadrupole_coupling_size_MHz": 6.45, "highest_NQR_line_MHz": 3.22}}}, "structure": {"cell": {"a": 4.563, "c": 15.146}, "sites": [["Zr", "4e", 0, 0, 0.2496], ["Zr", "8g", 0, 0.5, 0.1056], ["Co", "2a", 0, 0, 0], ["Ni", "2b", 0, 0, 0.5]], "relaxed_in": "r²SCAN", "starting_structure": "a calculated one from the Alexandria database"}, "ground_state": {"method": "r²SCAN", "program": "our DFT code", "energy_above_hull_meV_per_atom": 51, "magnetic_order": "ferrimagnetic"}, "notes_on_the_results": {"notes": ["By Löwdin's projections, Co's d orbitals hold 7.79 electrons, and dxy + dx²−y² − (dxz + dyz)/2 − dz² is −0.06, with z along the axis of Vzz. These counts move charge from anions to cations, so they compare only between sites with like neighbours, and to about 0.03 electron. A positive imbalance makes Vzz more positive, but uneven p orbitals, which aren't counted, often outweigh it.", "At Zr1, Zr2 and Ni, a coarser mesh of k-points may change the gradient by up to a quarter, or by 0.04 × 10²¹ V/m² where it is small.", "The remaining notes are on the crystal's structure and ground state.", "Another structure of this formula, one from OQMD in space group Amm2, lies 36 meV per atom below the crystal."]}, "run_times": {"this_property": ["Our DFT code, r²SCAN single point with electric field gradients, 2 runs (8 atoms, spin-polarised): 33 s (1,200 k-points) and 59 s (2,700 k-points) on 16 vCPUs (Intel Xeon).", "Our DFT code, r²SCAN single point (8 atoms, 576 k-points, spin-polarised): 91 s on 4 vCPUs (Intel Xeon).", "Together these used 31 vCPU-minutes."]}}